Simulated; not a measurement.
{"formula": "LiFePO4", "space_group": "Pnma", "property": "relaxed structure and ground state", "method": {"name": "AM05", "program": "VASP 6.6.1", "in_general": "The crystal is relaxed with density functional theory in VASP, a plane-wave PAW code, using AM05, a GGA functional, with spin. DFT starts from a learned potential's guess (PET-MAD or PET-OMat) where that lies near the starting structure, and from the starting structure too where the guess goes far. A few collinear magnetic orders are tried wherever a moment survives, and the relaxation keeps the starting symmetry unless such an order lowers it. All this is at 0 K, for perfectly ordered crystals, without zero-point energy, spin–orbit coupling, a Hubbard U or long-range dispersion forces. VASP gives the energies, forces and stresses, and our own optimiser moves the atoms and the cell, with the stress corrected for the finite cutoff."}, "values": {"volume_Å3_per_atom": 10.3, "density_g_per_cm3": 3.63, "band_gap_eV": 0.11, "least_direct_gap_eV": 0.13, "magnetic_order": "antiferromagnetic", "net_spin_moment_μB_per_formula_unit": 0.0, "largest_atomic_spin_moment_μB": 3.32}, "structure": {"cell": {"a": 10.259, "b": 5.98, "c": 4.701}, "sites": [["Li", "4a", 0, 0, 0], ["Fe", "4c", 0.2194, 0.25, 0.4816], ["P", "4c", 0.4042, 0.25, 0.9232], ["O", "4c", 0.0435, 0.25, 0.7047], ["O", "4c", 0.4037, 0.25, 0.2489], ["O", "8d", 0.1679, 0.5443, 0.2898]], "relaxed_in": "AM05", "starting_structure": "a measured one from the Crystallography Open Database", "before_relaxation": {"space_group": "Pnma", "cell": {"a": 10.336, "b": 6.006, "c": 4.693}, "sites": [["Li", "4a", 0, 0, 0], ["Fe", "4c", 0.2178, 0.25, 0.4749], ["P", "4c", 0.4051, 0.25, 0.9184], ["O", "4c", 0.0426, 0.25, 0.7055], ["O", "4c", 0.4029, 0.25, 0.2431], ["O", "8d", 0.1657, 0.5468, 0.285]]}}, "measured": ["Measured at 293 K: a = 10.336 Å, b = 6.006 Å and c = 4.693 Å (Janssen et al., Chemistry of Materials, 2013; COD 4001845). The relaxed volume is 1.0% smaller. In the measured cell, the relaxed fractional coordinates put every atom within 0.04 Å of its measured place."], "notes_on_the_results": {"notes": ["Relaxed LiFePO₄: space group Pnma, 28 atoms in the primitive cell, 10.30 Å³ per atom, 3.63 g/cm³", "Neighbours: Li has 6 O (2 at 2.09, 2 at 2.15 and 2 at 2.21 Å) [LiO₆ octahedron, angles 71 to 109°]. Fe has 6 O at 2.05 to 2.22 Å [FeO₆ octahedron, angles 67 to 119°]. P has 4 O (1 at 1.53, 1 at 1.55 and 2 at 1.57 Å). O1 has 1 P at 1.55 Å, 1 Fe at 2.09 Å and 2 Li at 2.09 Å. O2 has 1 P at 1.53 Å, 2 Li at 2.15 Å and 1 Fe at 2.18 Å. O3 has 1 P at 1.57 Å, 2 Fe at 2.05 and 2.22 Å and 1 Li at 2.21 Å. The shortest Li–Li distance is 2.99 Å, Li–Fe 3.24 Å and Fe–Fe 3.85 Å.", "Elemental O couldn't be calculated in AM05, so there is no formation energy.", "Magnetism: antiferromagnetic, with no net moment. Spins are parallel out to 4.70 Å, and opposed in all of the Fe–Fe pairs at 5.41 Å and in all at 5.57 Å. The spins form alternating (011) layers, 1.7 to 2.0 Å apart. The moments within atomic spheres, whose radii are about 0.4 of each atom's shortest bond and so grow with it, are Fe ±3.32, O2 ±0.03, O3 ±0.08 μB.", "No state is clearly lower than this one, of those found from 13 collinear starts. On the structure relaxed from parallel spins, rougher runs with fewer k-points give the states these energies in meV per Fe, by the share of Fe–Fe pairs that are opposed: half at 3.85 Å, half at 5.41 Å and none at 5.57 Å, −12.4; half at 3.85 Å, half at 5.41 Å and all at 5.57 Å, −10.9; half at 3.85 Å, half at 5.41 Å and half at 5.57 Å, −10.4; this order (none at 3.85 Å, all at 5.41 Å and all at 5.57 Å), −7.5; all at 3.85 Å, all at 5.41 Å and none at 5.57 Å, −1.2; parallel, 0. With the full k-points, and relaxed only where that promised a gain, this state lies 7.5 meV per Fe below parallel spins. This order promised next to none, so its structure is the one to which the parallel start relaxed. The list leaves out further states, from −4.3 up.", "Band gap (AM05): 0.11 eV, indirect, from the zone-boundary point k = (0.5, 0.5, 0.5) to a point near k = (0.04, 0.26, 0.02). The least direct gap is 0.13 eV, at a point near k = (0, 0.38, 0). Here k is in the reciprocal axes of the conventional cell."]}, "run_times": {"this_calculation": ["The learned potential PET-OMat, first guess at the structure, which DFT may not use (28 atoms): 9 s on 4 vCPUs (Intel Xeon).", "VASP, AM05 single point, 23 runs: from 92 s (28 atoms, 16 k-points, spin-polarised, light settings) to 2.1 h (56 atoms, 96 k-points, spin-polarised) on 32 vCPUs, summing to 6.4 h.", "The learned potential PET-OMat, finite-difference Hessian to precondition DFT's relaxation, 5 runs: from 9 s (28 atoms) to 15 s (56 atoms) on 4 vCPUs (Intel Xeon), summing to 60 s.", "VASP, AM05 relaxation, 5 runs (spin-polarised): from 6.6 min (28 atoms, 36 k-points, 4 steps) to 87 min (56 atoms, 3×3×3 k-mesh, 3 steps) on 32 vCPUs, summing to 3.8 h.", "VASP, AM05 single point with band energies (28 atoms, 192 k-points, bands at 135 k-points, spin-polarised): 30 min on 32 vCPUs (AMD EPYC).", "Together these used 342 vCPU-hours."]}}